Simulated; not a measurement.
{"material": "amorphous Ti₃₉Al₃₇Hf₂₄ oxide", "family": "amorphous high-κ oxides", "design": {"base": "Hf", "second": "Al", "second_percent": 37, "third": "Ti", "third_percent": 39, "fourth": null, "fourth_percent": 0, "nitrogen": 0}, "nominal_atomic_percent": {"Al": 13.14, "Hf": 8.53, "O": 64.48, "Ti": 13.85}, "method": "One cell of this glass, which learned potentials quenched from the melt and DFT then relaxed. One cell's values scatter about the glass's. Springs kept the hot anions from pairing. So fast a quench leaves more disorder than a real glass has, and the composition may really crystallise or unmix. VASP then calculated the cells in r²SCAN+rVV10 at one k-point, without spin. A cell counts as relaxed if no force is over 0.15 eV/Å. A learned potential proposes how the ions follow a strain or a field, and directions in which it slides are pinned. That can leave one cell's modulus a fifth too high. The moduli are Voigt's averages, an upper bound. Neighbours are counted within 1.32 times the cation's usual distance to its three nearest anions, and their means are over the cations. The mean bond length averages each kind of bond's median. The formation energy is from the elements' crystals and molecules, whose runs had their own cutoff and k-meshes, with no correction. The electrons' responses are plain r²SCAN's. The spectrum is of independent electrons on a finer mesh, with the empty bands raised by HSE06's shift. Tauc's line is fitted where α is 30,000 to 200,000 per cm, and no gap is given where it ends well below the cells' lowest transitions. The index is at 633 nm, from ε∞ in a finite field, with that spectrum's dispersion.", "check_against_measurements": {"summary": "Against measurements on dense films and bulk glasses of oxides and oxynitrides, this method's mean error, and its root-mean-square error in a change, were: density 1% low and 5% (45 cases); Young's modulus 18% low and 21% (29 cases); index 1% high and 3% (34 cases); dielectric constant κ 3% low and 37% (76 cases); Tauc gap 13% low and 23% (31 cases, and 1 with no value). Over amorphous materials of all sorts, they were 1% high and 2% for 50 bond lengths, and 1% high and 13% for 53 coordination numbers. No formation energy or thermal conductivity was compared.", "properties": {"density": {"bar": "met", "least_change_taken_as_resolved": "12%"}, "Young's modulus": {"bar": "missed, with an error in a change of 21% (23% among films), against a bar of 11% and 64% for predicting no change", "least_change_taken_as_resolved": "26%"}, "refractive index": {"bar": "missed, with an error in a change of 4.1% among films, against a bar of 3.5% and 19% for predicting no change", "least_change_taken_as_resolved": "7%"}, "dielectric constant κ": {"bar": "missed, with an error in a change of 37% (45% among films), against a bar of 15% and 90% for predicting no change", "least_change_taken_as_resolved": "57%"}, "Tauc gap": {"bar": "missed, with an error in a change of 23%, against a bar of 9% and 39% for predicting no change", "least_change_taken_as_resolved": "26%"}, "mean bond length": {"bar": "missed, with an error in a change of 2.7% among films, against a bar of 2% and 22% for predicting no change", "least_change_taken_as_resolved": "4%"}, "mean coordination number": {"bar": "missed, with an error in a change of 13% (15% among films), against a bar of 10% and 69% for predicting no change", "least_change_taken_as_resolved": "17%"}}}, "atoms_in_the_cell": {"Al": 14, "Hf": 9, "O": 67, "Ti": 14}, "density_g_per_cm3": 5.293, "youngs_modulus_gpa": 154.242, "mean_coordination": 5.405, "mean_bond_length_angstrom": 1.954, "formation_energy_ev_per_atom": -3.365, "bulk_modulus_gpa": 123.535, "shear_modulus_gpa": 59.696, "failures": [], "structure_from_the_learned_potential": {"cubic_cell_side_angstrom": 10.56, "positions_angstrom": {"Al": [[8.372, 8.581, 8.341], [1.531, 2.604, 6.388], [7.386, 0.959, 4.226], [4.949, 1.157, 2.252], [10.2, 8.733, 3.175], [5.175, 9.282, 4.123], [2.577, 2.233, 9.956], [9.117, 3.578, 6.424], [4.156, 8.404, 1.426], [8.214, 3.953, 3.237], [7.979, 8.537, 5.49], [9.355, 5.854, 4.689], [1.724, 6.596, 1.87], [1.781, 10.499, 1.49]], "Hf": [[3.0, 6.294, 6.852], [2.422, 3.2, 3.036], [10.475, 4.257, 1.221], [10.402, 0.043, 9.421], [5.409, 3.832, 4.133], [5.053, 5.564, 1.427], [7.574, 6.995, 2.832], [2.742, 9.011, 9.433], [7.734, 4.866, 9.428]], "O": [[0.38, 6.441, 0.687], [3.879, 2.099, 0.818], [6.59, 4.972, 2.801], [3.166, 6.504, 4.795], [0.918, 8.739, 8.856], [10.493, 9.917, 4.551], [6.958, 8.48, 9.435], [3.367, 6.68, 1.199], [1.687, 2.522, 8.394], [9.024, 8.09, 1.906], [6.322, 6.028, 8.611], [9.433, 1.401, 10.535], [4.84, 10.152, 1.373], [7.542, 10.264, 1.115], [9.17, 5.526, 2.895], [10.228, 6.212, 6.141], [7.161, 2.866, 9.11], [9.256, 6.951, 8.761], [0.176, 3.683, 7.042], [9.325, 9.063, 10.013], [8.625, 3.344, 1.62], [5.005, 6.706, 6.642], [8.359, 10.496, 8.227], [7.477, 5.912, 4.959], [1.453, 4.955, 2.422], [0.186, 10.121, 2.097], [3.524, 7.44, 8.437], [4.039, 4.635, 2.827], [0.428, 2.67, 2.467], [7.937, 10.337, 5.413], [5.863, 4.379, 0.041], [8.043, 4.668, 7.342], [9.092, 7.705, 4.304], [1.317, 5.934, 8.223], [5.831, 7.388, 1.77], [0.307, 0.498, 7.566], [4.34, 2.296, 3.514], [0.318, 1.597, 5.304], [1.733, 7.901, 6.308], [6.033, 0.75, 9.557], [3.226, 10.526, 8.305], [1.563, 3.661, 0.001], [5.682, 1.449, 6.94], [2.477, 9.001, 0.923], [4.715, 8.502, 10.173], [7.342, 7.709, 6.967], [2.149, 0.96, 2.891], [3.06, 4.331, 7.141], [6.626, 8.292, 4.239], [3.243, 1.783, 6.396], [8.052, 6.13, 0.498], [9.521, 8.805, 6.812], [3.863, 8.566, 3.189], [9.778, 4.316, 9.715], [4.178, 2.731, 9.025], [8.833, 1.078, 3.135], [3.888, 9.528, 5.393], [1.2, 7.738, 3.195], [7.077, 2.725, 4.059], [1.655, 0.652, 10.407], [2.05, 3.441, 4.845], [8.515, 1.942, 6.679], [9.227, 4.026, 4.755], [6.362, 1.974, 1.411], [5.86, 0.285, 3.655], [5.492, 4.136, 6.107], [5.451, 9.386, 7.497]], "Ti": [[0.253, 1.025, 3.507], [8.283, 1.386, 1.333], [9.764, 0.203, 6.222], [4.31, 3.031, 7.187], [2.536, 8.094, 4.568], [9.411, 7.341, 0.165], [5.55, 2.518, 10.344], [6.206, 9.809, 0.013], [0.824, 4.184, 8.753], [7.244, 1.362, 7.966], [5.47, 7.788, 8.365], [6.683, 5.87, 6.624], [0.168, 7.312, 7.421], [4.267, 0.06, 6.865]]}}, "structure_relaxed_by_dft": {"cubic_cell_side_angstrom": 10.534, "positions_angstrom": {"Al": [[8.348, 8.554, 8.33], [1.534, 2.607, 6.373], [7.364, 0.963, 4.229], [4.929, 1.152, 2.248], [10.173, 8.716, 3.163], [5.151, 9.256, 4.126], [2.576, 2.219, 9.934], [9.098, 3.568, 6.409], [4.152, 8.374, 1.425], [8.183, 3.949, 3.236], [7.962, 8.512, 5.488], [9.355, 5.84, 4.672], [1.724, 6.58, 1.86], [1.777, 10.467, 1.487]], "Hf": [[2.99, 6.276, 6.822], [2.423, 3.197, 3.017], [10.434, 4.259, 1.224], [10.382, 0.042, 9.402], [5.386, 3.836, 4.115], [5.058, 5.557, 1.404], [7.547, 6.982, 2.84], [2.74, 8.979, 9.411], [7.719, 4.855, 9.399]], "O": [[0.379, 6.421, 0.68], [3.868, 2.085, 0.824], [6.578, 4.97, 2.784], [3.131, 6.498, 4.772], [0.908, 8.713, 8.833], [10.506, 9.886, 4.543], [6.936, 8.444, 9.425], [3.365, 6.657, 1.181], [1.675, 2.504, 8.376], [8.996, 8.076, 1.904], [6.296, 6.01, 8.579], [9.415, 1.412, 10.505], [4.833, 10.118, 1.375], [7.535, 10.242, 1.126], [9.159, 5.513, 2.876], [10.229, 6.196, 6.119], [7.152, 2.845, 9.085], [9.218, 6.921, 8.744], [0.18, 3.68, 7.027], [9.296, 9.043, 9.997], [8.59, 3.336, 1.617], [4.988, 6.695, 6.604], [8.337, 10.458, 8.215], [7.471, 5.902, 4.939], [1.447, 4.944, 2.418], [0.168, 10.112, 2.081], [3.518, 7.417, 8.403], [4.034, 4.626, 2.796], [0.419, 2.662, 2.465], [7.928, 10.31, 5.409], [5.86, 4.364, 0.026], [8.025, 4.656, 7.324], [9.071, 7.692, 4.294], [1.312, 5.926, 8.21], [5.819, 7.391, 1.76], [0.309, 0.486, 7.547], [4.331, 2.29, 3.51], [0.323, 1.598, 5.295], [1.729, 7.898, 6.307], [6.011, 0.734, 9.532], [3.233, 10.514, 8.306], [1.559, 3.647, 0.002], [5.666, 1.453, 6.91], [2.464, 8.966, 0.922], [4.701, 8.478, 10.138], [7.314, 7.692, 6.958], [2.148, 0.955, 2.884], [3.038, 4.311, 7.13], [6.602, 8.272, 4.244], [3.235, 1.782, 6.38], [8.022, 6.112, 0.496], [9.491, 8.772, 6.798], [3.843, 8.543, 3.187], [9.752, 4.303, 9.701], [4.168, 2.726, 9.013], [8.811, 1.078, 3.149], [3.855, 9.505, 5.385], [1.187, 7.721, 3.169], [7.05, 2.725, 4.054], [1.655, 0.643, 10.384], [2.057, 3.444, 4.833], [8.495, 1.935, 6.662], [9.205, 4.016, 4.741], [6.338, 1.967, 1.411], [5.843, 0.281, 3.658], [5.476, 4.136, 6.096], [5.459, 9.379, 7.451]], "Ti": [[0.257, 1.034, 3.494], [8.278, 1.389, 1.335], [9.756, 0.2, 6.193], [4.303, 3.027, 7.174], [2.498, 8.096, 4.558], [9.381, 7.324, 0.174], [5.551, 2.502, 10.312], [6.201, 9.777, 0.026], [0.828, 4.171, 8.742], [7.223, 1.34, 7.938], [5.458, 7.774, 8.33], [6.659, 5.848, 6.601], [0.172, 7.296, 7.417], [4.25, 0.064, 6.849]]}}, "run_times": ["melt and quench on the learned potential PET-MAD-S 1.6 (with VASP's single points, to correct its pressure), 6 runs (96 to 104 atoms): 5,062 to 10,823 s each on 4 vCPUs (AMD EPYC).", "r²SCAN+rVV10 relaxation in VASP, 6 runs (96 to 104 atoms): 272 to 1,405 s each on 16 vCPUs (AMD EPYC, Intel Xeon).", "r²SCAN response to a field in VASP, 4 runs (96 to 104 atoms): 709 to 2,254 s each on 16 vCPUs (AMD EPYC, Intel Xeon).", "r²SCAN+rVV10 force constants in VASP, 4 runs (96 to 104 atoms): 681 to 1,100 s each on 16 vCPUs (AMD EPYC, Intel Xeon).", "r²SCAN+rVV10 elastic constants in VASP, 5 runs (96 to 104 atoms): 981 to 4,061 s each on 16 vCPUs (AMD EPYC, Intel Xeon).", "HSE06 levels in VASP, 4 runs (96 to 104 atoms): 156 to 373 s each on 16 vCPUs (AMD EPYC, Intel Xeon).", "r²SCAN optical spectrum in VASP, 4 runs (96 to 104 atoms): 598 to 1,093 s each on 16 vCPUs (AMD EPYC).", "r²SCAN+rVV10 elastic constants in VASP, with no result: 1,167 s on 16 vCPUs (AMD EPYC)."]}